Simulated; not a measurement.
{"formula": "Ta2VF12", "space_group": "P-1", "property": "orbital make-up of the electronic states", "method": {"name": "r²SCAN+U+rVV10 (U = 1 eV on V), with Löwdin's projections of the states", "program": "our DFT code", "known_error": "In our tests on eleven compounds of Cr to Ni, VASP's U, which acts on other orbitals than our DFT code's, gave the d states 1 to 9 points more of the valence edge, in one made the lowest empty state another band's, and moved the d states' centre up by up to 0.4 eV and the anion's p down by up to 0.6 in the five where those were compared, while another choice of orbitals often changes a share by 10 to 60% of itself."}, "notes": ["Our DFT code projects the states on free atoms' orbitals, made orthogonal by Löwdin's method, and our own script averages over energy, so counts and shares are approximate.", "A shell's centre is the mean energy of the middle 80% of its filled states, over all its element's atoms, and its marks are the means around their 10% and 90% points. Its count includes its share of the bonds, so a formally empty shell has one too.", "What a shell has below the lowest energy that is counted, as in the 2s bands of N, O and F, is left out, so its count can be short.", "Energies are from the valence-band top, and states are counted down to −12 eV. A shell may have gaps between its marks, so its centre is a mean and needn't be a level. Weight in a distant band can pull a mark far out, and the centre too.", "The U lowers the filled states of the shell that it acts on and raises the empty ones, so these figures depend on its size.", "The shares of the highest filled and the lowest empty state are means over any states that are degenerate with them. Those within 0.3 eV can differ, since a flatter band nearby can outweigh that state.", "The rest of the states lies in shells that aren't named, such as most elements' outer s, or in no orbital, as between the atoms. Most metals' empty p shells aren't projected on, so their neighbours' counts and shares take in part of that weight.", "These states are calculated without spin–orbit coupling, which would split Ta 5d.", "The remaining notes are on the crystal's structure and ground state.", "In our tests on five chlorides and bromides, the gap in r²SCAN with a U was up to 1.5 eV too narrow. We have tested no fluoride, whose gap may be several eV too narrow.", "With spin–orbit coupling a gap in r²SCAN+U+rVV10 is usually too narrow, so it needn't be nearer the real one than the gap without.", "r²SCAN+U+rVV10 can choose the wrong magnetic order, or give one to a crystal that really has none."], "caution": "The crystal's structure or ground state is in some doubt; see the notes after the results.", "structure": {"cell": {"a": 4.986, "b": 5.422, "c": 8.702, "alpha": 74.42, "beta": 90.01, "gamma": 63.45}, "sites": [["Ta", "2i", 0.2603, 0.517, 0.7269], ["V", "1a", 0, 0, 0], ["F", "2i", 0.0293, 0.2628, 0.4528], ["F", "2i", 0.0066, 0.7367, 0.8653], ["F", "2i", 0.0675, 0.2681, 0.8019], ["F", "2i", 0.4597, 0.7391, 0.0691], ["F", "2i", 0.4499, 0.7475, 0.7087], ["F", "2i", 0.5358, 0.2652, 0.6283]], "relaxed_in": "r²SCAN+U+rVV10 (U = 1 eV on V)", "starting_structure": "a guess, made by putting other elements into another crystal's structure, and relaxing or resizing it with learned potentials"}, "values": {"filled_shells": {"Ta 5d": {"electrons_per_atom": 2.0, "centre_eV": -7.78, "lower_mark_eV": -8.6, "upper_mark_eV": -6.5}, "V 3d": {"electrons_per_atom": 3.3, "centre_eV": -0.68, "lower_mark_eV": -6.8, "upper_mark_eV": 0.0}, "F 2p": {"electrons_per_atom": 5.5, "centre_eV": -6.37, "lower_mark_eV": -8.3, "upper_mark_eV": -5.2}}, "shares_within_0.3_eV_of_the_valence_band_top_percent": {"V 3d": 91, "F 2p": 6, "Ta 5d": 2}, "shares_within_0.3_eV_of_the_conduction_band_bottom_percent": {"Ta 5d": 73, "F 2p": 21, "V 3d": 1, "the rest": 5}, "shares_of_the_highest_filled_state_percent": {"V 3d": 91, "F 2p": 8, "Ta 5d": 1}, "shares_of_the_lowest_empty_state_percent": {"Ta 5d": 72, "F 2p": 19, "V 3d": 4, "the rest": 5}, "other_spins_edge_below_the_valence_band_top_eV": 5.02, "other_spins_edge_above_the_conduction_band_bottom_eV": 0.02, "top_and_bottom_have_opposite_spins": true}, "ground_state": {"method": "r²SCAN+U+rVV10", "program": "our DFT code", "energy_above_hull_meV_per_atom": 0, "magnetic_order": "ferromagnetic", "kind_of_order_is_decided_in_this_method": false}, "notes_on_the_results": {"notes": ["The remaining notes are on the crystal's structure and ground state.", "The crystal's relaxation moved far from the starting structure.", "The magnetic order is undecided, since the lowest states are too close to rank with confidence.", "The gap depends on the order: in r²SCAN+U+rVV10 and on the same k-points, another state, with opposed spins and no net moment, has a gap that is 0.06 eV wider."]}, "run_times": {"this_property": ["Our DFT code, r²SCAN+U+rVV10 single point with density of states (15 atoms, 108 k-points, 1,092-point k-mesh for the density of states, spin-polarised): 76 s on 16 vCPUs (AMD EPYC)."]}}